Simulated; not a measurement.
{"formula": "Y4Ag2AuGa", "space_group": "R-3m", "property": "optical response and colour of a metal", "method": {"name": "r²SCAN", "program": "dft", "known_error": "In our tests on 21 metals, its reflectance near 633 nm missed the measured one by 4 percentage points in the median, but by 19 to 28 in copper, TiN and AuAl₂, and in an earlier test by 38 in VN."}, "notes": ["The spectrum is that of independent particles, without local fields or spin–orbit coupling. The free electrons' damping isn't calculated, but taken as 0.1 eV. The transitions between bands are smeared by 0.1 eV, and their lifetimes, which would smooth peaks and dips, are left out.", "A reflectance is a flat surface's at normal incidence, and the colour is that of its mirror reflection in daylight. They and ε are means over polarisations. The film is free-standing and has that mean ε, and the sunlight is AM1.5G. The sphere is far smaller than the wavelength, and a value for a range is a mean over photon energy.", "r²SCAN puts the filled d bands of Ag too high, so any transitions from them begin too low, in a true metal by some tenths of an eV.", "The lowest plasmon is taken as the first energy at which ε₁ rises through zero with an ε₂ under 2, or under 5 if that zero is sharp. The strongest peak of energy loss can lie far higher. Over 8 eV ε₁ often grazes zero, so the plasmon can be many eV wide, and another zero could have counted. Its energy hasn't been tested against measurement."], "values": {"unscreened_plasma_energy_of_free_electrons_eV": 3.76, "least_unscreened_plasma_energy_over_polarisations_eV": 3.66, "polarisation_of_plasmon_and_onset": "none, as they are those of the mean ε", "lowest_plasmon_eV": 11.83, "interband_onset_eV": null, "reflectance_percent": {"450 nm": 41, "550 nm": 43, "633 nm": 44, "650 nm": 45}, "permittivity_at_633_nm": {"ε1": 0.15, "ε2": 11}, "interband_ε2": {"0.5 eV": 62, "0.75 eV": 34, "1 eV": 20, "1.25 eV": 14, "1.5 eV": 12, "2 eV": 11, "3 eV": 11, "5 eV": 5.2}, "colour_CIELAB": {"L*": 71, "a*": -1, "b*": 2, "C*": 2}, "sunlight_absorbed_by_an_opaque_piece_percent": 46, "daylight_through_a_10_nm_film_percent": 37, "width_of_hyperbolic_range_eV": 0.0, "absorption_of_a_small_sphere_in_water_um2_per_um3": {"400 to 700 nm": 20, "700 to 1350 nm": 9.2}, "mean_interband_ε2_from_800_to_2500_nm": 25}, "structure": {"cell": {"a": 5.088, "c": 25.018}, "sites": [["Y", "6c", 0, 0, 0.1241], ["Y", "6c", 0, 0, 0.3741], ["Ag", "6c", 0, 0, 0.2476], ["Au", "3a", 0, 0, 0], ["Ga", "3b", 0, 0, 0.5]], "relaxed_in": "r²SCAN", "starting_structure": "a calculated one from the Alexandria database"}, "ground_state": {"method": "r²SCAN", "program": "dft", "energy_above_hull_meV_per_atom": 21, "magnetic_order": "none"}, "notes_on_the_results": {"notes": ["The free electrons' plasma energy is 3.76 eV (3.8 across c and 3.7 along c). The mean ε₁ first rises through zero at 1.94 eV, but with an ε₂ of 11 that is too damped to count as a plasmon. The lowest zero that is sharp, or has little loss, is the plasmon at 11.83 eV.", "Up to 8 eV, the mean ε₂ of the transitions between bands has a local peak of 6.9 at 6.0 eV. It is already over 1 at 0.3 eV, the lowest energy that is looked at, so no onset is given. A clear window, in which it stays under 1 just above the plasmon, is looked for only where the plasmon lies under 5 eV.", "At 633 nm, by axis, ε is −0.17 + 12i across c and 0.78 + 11i along c. Depending on the polarisation, it reflects 45% across c and 42% along c, a contrast of 3 points.", "The absorption of a small sphere of it in water has no strong, clear peak between 0.5 and 5 eV, but rises to 72 μm² per μm³ by 5 eV. The sphere's plasmon needs ε₁ near −3.5 and a small ε₂.", "From 5.79 eV to 5.96 eV, ε₁ is negative for one polarisation and positive for another, and that is the widest of several such stretches. But to count as hyperbolic it has to be larger in size than ε₂ in both, and no such range is 0.05 eV wide. Within that stretch it comes nearest at 5.89 eV, where ε is −0.47 + 6.9i across c and 0.50 + 6.6i along c."]}, "run_times": {"this_property": ["r²SCAN single point with independent-particle optics (8 atoms, 392 k-points, 131 bands, k·p interpolation between the k-points): 78 s on 4 vCPUs (AMD EPYC)."]}}